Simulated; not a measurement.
{"formula": "Sr2ScUO6", "space_group": "P2_1/c", "property": "Bader charges", "method": {"name": "r²SCAN+U (U = 1 eV on uranium), with Bader's analysis of the density", "program": "our DFT code", "known_error": "In our tests on over 100 crystals, our DFT code's and VASP's mean charges of an element differed by 0.01 e in the median, and by about 0.3 e at most, in perchlorates, where our DFT code's match a calculation with all the electrons."}, "notes": ["A Bader charge is not an oxidation state: in a salt it's usually smaller, and in an alloy it also counts how the atoms share the space.", "Our own script averages the atoms' charges, and gives any maximum of the density on a bond between two like atoms of a non-metal or metalloid to those atoms.", "The values leave out spin–orbit coupling.", "The remaining notes are on the crystal's structure and ground state.", "The ground state's moments on uranium are the spins alone, without the orbital moments that spin–orbit coupling brings. The real moments on uranium, and their order, may be quite different, or they may vanish.", "In our tests on UO₂, CeO₂ and CeF₃, the gap in r²SCAN+U was about 1 to 3 eV too narrow (against the measured gaps in Chen and Kaltsoyannis, J. Phys. Chem. C 126, 11426, 2022; Lukens et al., Chemical Science, 2023; and Itoh et al., Journal of Luminescence, 2009).", "With spin–orbit coupling a gap in r²SCAN+U is usually too narrow, so it needn't be nearer the real one than the gap without.", "r²SCAN+U can choose the wrong magnetic order, or give one to a crystal that really has none."], "caution": "The crystal's structure or ground state is in some doubt; see the notes after the results.", "values": {"mean_charges_e": {"Sr": 1.61, "Sc": 2.11, "U": 2.75, "O": -1.35}, "mean_basin_volumes_Å3": {"Sr": 16.6, "Sc": 8.4, "U": 14.9, "O": 14.5}}, "structure": {"cell": {"a": 5.85, "b": 5.916, "c": 10.137, "beta": 125.09}, "sites": [["Sr", "4e", 0.2406, 0.0366, 0.7493], ["Sc", "2a", 0, 0, 0], ["U", "2d", 0.5, 0, 0.5], ["O", "4e", 0.165, 0.2122, 0.4567], ["O", "4e", 0.2423, 0.7094, 0.4552], ["O", "4e", 0.331, 0.0242, 0.2479]], "relaxed_in": "r²SCAN+U (U = 1 eV on uranium)", "starting_structure": "a calculated one from the Alexandria database"}, "ground_state": {"method": "r²SCAN+U", "program": "our DFT code", "energy_above_hull_meV_per_atom": 0, "magnetic_order": "ferromagnetic", "kind_of_order_is_decided_in_this_method": false}, "notes_on_the_results": {"notes": ["The remaining notes are on the crystal's structure and ground state.", "The magnetic order is undecided, since the lowest states are too close to rank with confidence.", "The gap depends on the order: in r²SCAN+U and on the same k-points, another state, with opposed spins and no net moment, has a gap that is 0.12 eV wider."]}, "run_times": {"this_property": ["Our DFT code, r²SCAN+U single point with Bader charges (20 atoms, 160 k-points, spin-polarised): 44 s on 16 vCPUs (AMD EPYC)."]}}